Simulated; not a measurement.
{"material": "amorphous SiO₂/largely crystalline HfO₂ with an oxide layer of 50% Eu and 50% Lu, at 10.9×10¹⁴ cations/cm²", "family": "thinner and thicker dipole layers between amorphous silica and largely crystalline hafnia", "design": {"dopant": "Eu", "codopant": "Lu", "share": 50, "cations": 12}, "added_cations_1e14_per_cm2": {"Eu": 5.44, "Lu": 5.44}, "method": "Learned potentials made this structure. NEP89 quenched the two films, and PET-MAD relaxed them, and then, with every mass set to 25 u, melted the middle of the stack at 5000 K, held it at 3200 K for 4.5 ps, cooled it to 1400 K in 9 ps and then to 100 K, and relaxed it. r²SCAN in VASP at 420 eV (PAW, Γ point, dipole correction) then relaxed it for up to 12 steps, towards 0.12 eV/Å. Atoms tagged 0 stayed where the potentials put them, and those tagged 2 moved as one body. A threshold shift is the vacuum step of a blank, which is the same stack with a layer of HfO₂, less this stack's. The learned potential is poor for open 4f shells, so it melted Y in place of Eu, and only the DFT relaxation tells the two apart. There Eu is trivalent, with its 4f electrons held in the core, so their levels are left out of the gap. Our DFT code has no PAW file of Eu, Gd or Yb with 4f in the core, so VASP calculated these cells. The undoped ones are our DFT code's. The blank's layer has as many cations as this one. What HSE06 adds to the blank is taken from a blank with eight. No cell was tested for whether bonds still join the silica to the hafnia.", "check_against_measurements": "At this dose the method failed its check. With La, Al and Y, mean shifts from the blank were 0.37 V off, where predicting no shift gives 0.29, though the three came out in the measured order. From the stack with no layer, which wasn't the check's zero, they were 0.20 V off. The measured values were interpolated or scaled from other doses, and the other elements and quantities are unchecked at this one. No measured shift was compared for Eu. No measured shift was compared for Lu.", "limits": "There is no silicon channel, gate metal or fixed charge, and the layer was put at the interface by hand. The potentials have no explicit long-range electrostatics. PET-MAD's energies favour large dipoles more than r²SCAN's do, so it probably exaggerates differences between layers. The slab's free faces can set its gap. The melt's height is fixed by an assumed volume for each oxide, which the added thickness mostly repeats.", "note": "This is one small glass. Its step scatters from glass to glass by 0.6 to 1.2 V, depending on the layer, so only the mean of many is a prediction. A state's shares are of its weight inside VASP's PAW spheres, and another division would give other shares.", "zero_of_the_shifts": "The blank only adds HfO₂ to HfO₂, which should shift nothing, yet its vacuum step lies 0.41 ± 0.05 V from that of the stack with no layer, for an unknown cause. So the zero of these shifts is unsure by about that much, and those from the blank were mostly more negative than the measured ones.", "threshold_shift_of_all_cells_V": {"mean": -0.545, "standard_error": 0.083, "cells": 128, "mean_from_the_stack_with_no_layer": -0.135}, "r2SCAN": {"vacuum_step_hafnia_less_silica_eV": -1.047, "slab_gap_eV": 3.957, "highest_filled_state_shares": {"O": 0.91, "Si": 0.0, "Hf": 0.0, "Lu": 0.03, "Eu": 0.05}, "lowest_empty_state_shares": {"O": 0.2, "Si": 0.01, "Hf": 0.25, "Lu": 0.2, "Eu": 0.35}, "threshold_shift_V": -0.406, "largest_force_left_eV_per_angstrom": 0.697, "dopants": {"Eu": {"effective_coordination_number": 5.0, "oxygen_bond_angstrom": 2.291, "share_of_its_oxygens_on_Si": 0.5, "share_of_its_oxygens_on_Hf": 0.27}, "Lu": {"effective_coordination_number": 5.02, "oxygen_bond_angstrom": 2.183, "share_of_its_oxygens_on_Si": 0.54, "share_of_its_oxygens_on_Hf": 0.29}}, "Si_O_Si_bridges": 40, "oxygens_on_one_Si": 16, "O_O_bonds": 0}, "structure_from_the_learned_potentials": {"cell_angstrom": [10.5, 10.5, 31.0], "elements": "O Si O Si O O Si Si O Si O Si O O O O Si O O O O Si Si O O O Si O O O O O Si O O O O Si O O O O Si O O Si Si Si O O O Si O O Si O O O O O O Si Si O O O O O Si Si Si Si O O O O O Hf O Hf O Hf O O O O Hf O O O Hf O O O Hf Hf O O O O O Hf O O O Hf O O O O O Hf Hf Hf Hf Hf Hf O O Hf O O O O Hf Hf O Hf O O Hf O Hf O O O O Hf Hf Hf O O O O O Lu Eu O O O Eu Lu Lu Lu O O Eu O O Lu O Eu O O Lu O O Eu O O Eu O O O", "tags": "110001111000001110101000011001101010100010010100000011001001111111111100121211121111221212211211111221221222122112122122212212122222111122121211111111111111111111111111111111", "positions_angstrom": [[9.735, 8.718, 11.184], [6.46, 1.188, 10.65], [5.775, 4.204, 5.752], [0.482, 7.724, 6.395], [7.397, 4.171, 7.762], [2.96, 3.531, 10.105], [4.561, 8.344, 11.841], [2.078, 7.17, 13.533], [4.939, 1.707, 10.814], [7.151, 4.893, 6.315], [1.87, 5.605, 8.63], [2.647, 4.184, 8.641], [4.549, 8.046, 6.653], [10.038, 4.964, 7.626], [7.095, 2.454, 9.84], [6.961, 5.3, 10.724], [6.278, 6.595, 10.068], [0.224, 9.252, 5.851], [7.473, 7.724, 9.982], [6.677, 8.81, 7.766], [3.242, 7.887, 12.63], [1.114, 0.074, 6.303], [10.056, 5.0, 5.995], [2.691, 8.866, 8.556], [0.391, 0.531, 7.672], [0.788, 7.049, 12.524], [3.372, 2.024, 10.628], [0.072, 7.45, 7.971], [1.223, 1.496, 5.522], [10.296, 6.192, 10.181], [2.764, 2.244, 17.156], [8.544, 4.627, 5.491], [2.8, 9.835, 9.854], [0.797, 4.043, 5.515], [0.11, 2.136, 16.681], [3.434, 2.932, 5.806], [6.754, 10.313, 9.842], [5.918, 7.465, 7.284], [4.088, 4.281, 7.905], [10.306, 6.548, 5.513], [7.17, 3.92, 15.806], [8.363, 1.619, 7.856], [0.286, 5.98, 8.651], [2.777, 1.986, 12.132], [2.669, 10.062, 6.357], [7.638, 5.274, 12.26], [9.507, 0.617, 8.479], [7.537, 9.067, 9.112], [5.611, 6.534, 8.576], [2.092, 7.518, 6.343], [8.942, 9.605, 8.584], [4.738, 3.371, 6.709], [1.897, 2.57, 14.569], [9.897, 0.808, 10.087], [7.131, 2.637, 8.246], [1.788, 3.089, 7.768], [8.726, 6.529, 12.282], [5.706, 2.26, 7.479], [6.842, 6.506, 6.347], [5.348, 4.759, 18.071], [2.866, 0.928, 9.529], [1.62, 1.981, 16.053], [5.773, 3.181, 15.424], [5.063, 7.054, 11.016], [6.494, 5.664, 13.328], [4.087, 9.469, 10.753], [8.075, 1.397, 14.716], [1.529, 9.741, 10.864], [10.476, 10.166, 11.15], [10.016, 7.12, 11.529], [1.808, 2.898, 6.131], [3.081, 8.616, 6.991], [9.096, 0.173, 21.84], [1.974, 8.993, 25.505], [1.983, 5.45, 21.88], [5.474, 8.991, 25.501], [2.018, 9.409, 17.996], [0.212, 6.867, 21.37], [0.154, 8.278, 19.833], [3.725, 2.593, 25.067], [9.041, 5.446, 21.775], [3.695, 1.628, 21.455], [0.405, 2.954, 19.842], [1.976, 2.736, 21.775], [3.727, 4.063, 23.676], [7.226, 4.062, 23.685], [5.366, 4.198, 20.068], [1.983, 6.55, 25.45], [1.975, 7.937, 21.571], [0.224, 4.066, 23.689], [7.224, 2.589, 25.072], [0.201, 0.267, 19.744], [5.862, 1.888, 16.448], [8.974, 6.549, 25.457], [3.735, 6.864, 21.345], [0.231, 1.543, 21.359], [1.916, 0.192, 21.76], [3.745, 8.245, 19.82], [3.712, 0.345, 19.887], [1.978, 3.742, 25.497], [7.228, 1.336, 23.486], [2.008, 9.366, 20.04], [3.732, 6.591, 23.491], [0.216, 1.34, 23.491], [6.352, 9.413, 15.378], [5.477, 5.18, 23.973], [0.222, 9.311, 23.691], [7.227, 6.589, 23.494], [6.32, 2.478, 19.448], [3.723, 9.311, 23.684], [8.972, 3.74, 25.505], [9.229, 4.188, 19.984], [1.973, 4.165, 20.339], [3.726, 7.842, 25.078], [8.956, 9.431, 20.245], [0.224, 7.844, 25.085], [8.974, 5.181, 23.981], [3.635, 2.99, 19.785], [5.475, 1.297, 25.437], [7.224, 7.841, 25.081], [3.723, 1.336, 23.485], [8.782, 3.829, 18.095], [7.226, 9.308, 23.687], [5.476, 6.547, 25.451], [5.412, 9.462, 20.1], [0.223, 2.593, 25.075], [8.802, 2.645, 21.225], [5.475, 10.425, 23.968], [0.226, 6.592, 23.499], [8.972, 8.992, 25.509], [1.973, 10.428, 23.974], [5.472, 3.739, 25.498], [7.244, 6.764, 21.308], [3.862, 0.037, 14.418], [4.411, 7.259, 16.145], [7.298, 5.255, 19.869], [1.972, 1.301, 25.442], [8.972, 10.429, 23.975], [7.031, 1.616, 21.3], [1.977, 5.182, 23.975], [5.418, 2.619, 13.939], [8.97, 1.298, 25.448], [0.359, 5.482, 19.841], [5.434, 5.466, 21.734], [5.258, 9.954, 18.067], [2.031, 0.491, 13.555], [7.339, 5.327, 17.479], [7.106, 0.988, 12.108], [1.863, 8.22, 14.749], [7.232, 0.074, 20.02], [7.13, 9.09, 17.284], [8.788, 1.934, 12.905], [0.322, 0.12, 17.567], [5.95, 0.393, 13.993], [5.562, 7.944, 21.511], [5.398, 2.801, 21.723], [3.698, 5.548, 17.055], [1.526, 0.338, 15.715], [3.508, 5.524, 19.754], [4.599, 1.586, 18.158], [10.462, 0.463, 12.565], [3.467, 3.762, 13.589], [5.681, 8.879, 12.853], [5.398, 0.206, 21.809], [8.334, 2.11, 16.664], [8.414, 3.895, 12.491], [8.899, 7.968, 21.634], [3.304, 9.224, 16.113], [7.319, 8.118, 19.54], [2.581, 5.692, 13.973], [6.117, 7.366, 14.618], [4.46, 4.181, 15.585], [8.758, 10.492, 17.577], [7.459, 7.124, 16.384]]}, "structure_after_r2SCAN": {"cell_angstrom": [10.5, 10.5, 31.0], "elements": "O Si O Si O O Si Si O Si O Si O O O O Si O O O O Si Si O O O Si O O O O O Si O O O O Si O O O O Si O O Si Si Si O O O Si O O Si O O O O O O Si Si O O O O O Si Si Si Si O O O O O Hf O Hf O Hf O O O O Hf O O O Hf O O O Hf Hf O O O O O Hf O O O Hf O O O O O Hf Hf Hf Hf Hf Hf O O Hf O O O O Hf Hf O Hf O O Hf O Hf O O O O Hf Hf Hf O O O O O Lu Eu O O O Eu Lu Lu Lu O O Eu O O Lu O Eu O O Lu O O Eu O O Eu O O O", "tags": "110001111000001110101000011001101010100010010100000011001001111111111100121211121111221212211211111221221222122112122122212212122222111122121211111111111111111111111111111111", "positions_angstrom": [[9.646, 8.69, 11.215], [6.397, 1.17, 10.642], [5.775, 4.204, 5.752], [0.482, 7.724, 6.395], [7.397, 4.171, 7.762], [2.949, 3.513, 10.108], [4.572, 8.294, 11.854], [2.021, 7.266, 13.589], [4.859, 1.639, 10.816], [7.151, 4.893, 6.315], [1.87, 5.605, 8.63], [2.647, 4.184, 8.641], [4.549, 8.046, 6.653], [10.038, 4.964, 7.626], [7.026, 2.436, 9.833], [7.001, 5.276, 10.686], [6.319, 6.577, 10.045], [0.224, 9.252, 5.851], [7.507, 7.706, 9.954], [6.677, 8.81, 7.766], [3.492, 7.537, 12.823], [1.114, 0.074, 6.303], [10.056, 5.0, 5.995], [2.691, 8.866, 8.556], [0.391, 0.531, 7.672], [0.866, 7.088, 12.426], [3.291, 1.977, 10.638], [0.072, 7.45, 7.971], [1.223, 1.496, 5.522], [10.288, 6.182, 10.173], [2.48, 2.972, 17.081], [8.544, 4.627, 5.491], [2.717, 9.801, 9.874], [0.797, 4.043, 5.515], [-0.121, 2.239, 16.543], [3.434, 2.932, 5.806], [6.713, 10.29, 9.842], [5.918, 7.465, 7.284], [4.088, 4.281, 7.905], [10.306, 6.548, 5.513], [7.063, 3.871, 15.653], [8.363, 1.619, 7.856], [0.286, 5.98, 8.651], [2.61, 1.944, 12.097], [2.669, 10.062, 6.357], [7.633, 5.225, 12.242], [9.507, 0.617, 8.479], [7.537, 9.067, 9.112], [5.611, 6.534, 8.576], [2.092, 7.518, 6.343], [8.942, 9.605, 8.584], [4.738, 3.371, 6.709], [1.698, 2.735, 14.482], [9.86, 0.793, 10.095], [7.131, 2.637, 8.246], [1.788, 3.089, 7.768], [8.782, 6.427, 12.304], [5.706, 2.26, 7.479], [6.842, 6.506, 6.347], [4.93, 4.535, 17.954], [2.804, 0.887, 9.528], [1.444, 2.276, 16.016], [5.629, 3.223, 15.224], [5.103, 7.061, 10.97], [6.443, 5.637, 13.239], [3.93, 9.393, 10.852], [7.874, 1.338, 14.7], [1.421, 9.68, 10.832], [10.395, 10.136, 11.164], [10.011, 7.1, 11.524], [1.808, 2.898, 6.131], [3.081, 8.616, 6.991], [8.853, 0.264, 21.716], [1.69, 9.101, 25.371], [1.687, 5.552, 21.769], [5.19, 9.099, 25.367], [1.767, 9.462, 17.931], [-0.069, 6.966, 21.251], [-0.119, 8.381, 19.744], [3.44, 2.702, 24.933], [8.743, 5.539, 21.646], [3.403, 1.73, 21.34], [0.114, 3.067, 19.762], [1.683, 2.835, 21.667], [3.443, 4.171, 23.542], [6.942, 4.17, 23.551], [5.064, 4.291, 20.008], [1.698, 6.658, 25.315], [1.698, 8.018, 21.439], [-0.061, 4.174, 23.554], [6.939, 2.697, 24.938], [-0.038, 0.38, 19.609], [5.531, 1.98, 16.304], [8.689, 6.657, 25.322], [3.475, 6.974, 21.242], [-0.043, 1.635, 21.233], [1.642, 0.295, 21.647], [3.488, 8.372, 19.751], [3.429, 0.476, 19.755], [1.693, 3.85, 25.363], [6.944, 1.445, 23.351], [1.741, 9.453, 19.94], [3.448, 6.7, 23.357], [-0.068, 1.448, 23.356], [5.702, 9.412, 15.441], [5.192, 5.289, 23.839], [-0.063, 9.42, 23.557], [6.943, 6.698, 23.36], [5.988, 2.492, 19.369], [3.438, 9.419, 23.55], [8.688, 3.849, 25.371], [8.944, 4.281, 19.892], [1.69, 4.264, 20.247], [3.441, 7.951, 24.944], [8.7, 9.518, 20.129], [-0.06, 7.953, 24.95], [8.69, 5.29, 23.847], [3.339, 3.08, 19.73], [5.191, 1.406, 25.303], [6.94, 7.95, 24.947], [3.439, 1.445, 23.351], [8.485, 3.882, 18.022], [6.942, 9.417, 23.553], [5.191, 6.655, 25.316], [5.116, 9.597, 19.995], [-0.062, 2.702, 24.941], [8.5, 2.722, 21.086], [5.191, 10.533, 23.834], [-0.058, 6.7, 23.365], [8.688, 9.101, 25.375], [1.688, 10.537, 23.84], [5.187, 3.848, 25.364], [6.956, 6.873, 21.18], [3.753, 0.131, 14.201], [4.118, 7.238, 16.237], [6.962, 5.326, 19.754], [1.688, 1.41, 25.308], [8.688, 10.537, 23.841], [6.744, 1.698, 21.184], [1.693, 5.29, 23.841], [5.231, 2.61, 13.773], [8.686, 1.407, 25.314], [0.068, 5.58, 19.743], [5.162, 5.586, 21.644], [5.001, 10.151, 17.991], [1.869, 0.524, 13.64], [6.928, 5.333, 17.362], [7.045, 0.988, 12.098], [1.794, 8.598, 14.492], [6.971, 0.139, 19.931], [6.916, 9.149, 17.204], [8.71, 1.87, 12.922], [0.162, 0.196, 17.461], [5.813, 0.401, 13.932], [5.305, 8.059, 21.388], [5.126, 2.912, 21.624], [3.203, 5.376, 16.823], [1.655, 0.636, 15.863], [3.277, 5.601, 19.717], [4.376, 1.865, 18.073], [10.364, 0.421, 12.585], [3.28, 3.884, 13.41], [5.708, 8.921, 12.792], [5.103, 0.319, 21.687], [8.179, 2.18, 16.595], [8.362, 3.819, 12.489], [8.614, 8.057, 21.512], [3.422, 9.373, 16.131], [7.055, 8.182, 19.427], [2.286, 5.801, 14.293], [5.734, 7.272, 14.561], [4.485, 4.426, 15.275], [8.59, 10.594, 17.458], [7.224, 7.171, 16.235]]}, "run_times": ["melt and quench of 2 cells with the learned potential PET-MAD, 64 runs (174 atoms): 2,977 to 5,186 s each on 4 vCPUs (AMD EPYC, Intel Xeon).", "r²SCAN relaxation in VASP, 128 runs (174 atoms): 2,202 to 7,858 s each on 16 vCPUs (AMD EPYC, Intel Xeon).", "HSE06 single point in VASP, 4 runs (174 atoms): 1,638 to 2,605 s each on 16 vCPUs (AMD EPYC, Intel Xeon)."]}